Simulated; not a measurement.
{"formula": "MgNi2O4", "space_group": "Pbcm", "property": "electric field gradients and quadrupole couplings", "method": {"name": "r²SCAN+U (U = 2.4 eV on Ni)", "program": "our DFT code", "known_error": "In our tests on 74 crystals, none a known magnet or with a U, 83 quadrupole couplings lay typically 10% from the measured ones, but small ones can be far off, and in four salts with nearly degenerate d orbitals Fe's Mössbauer splittings were mostly 1.6 to 3 times too large."}, "notes": ["The gradients are for atoms at rest. Vzz is the tensor's principal value of largest size. A coupling is the size of eQVzz/h, for the isotope's tabulated quadrupole moment Q (Stone, IAEA, INDC(NDS)-0833, 2021). A site's number counts its element's sites in the structure's order.", "The gradient at Ni is less sure than the known error says. In our repeats of gradients over 0.3 × 10²¹ V/m² that passed our other checks, our DFT code's and VASP's sizes differed by over a quarter at 17 of 48 sites of Ni and 12 of 44 of Ir, against 4% of all others.", "The gradients are those of the magnetic state, whose order, uneven filling of the orbitals or slight distortion can give a site a gradient or an asymmetry that the structure's symmetry forbids. Where it makes a site's atoms differ, the largest is given. An NQR line leaves out the hyperfine field of that order, which would split it.", "The remaining notes are on the crystal's structure and ground state.", "r²SCAN+U can choose the wrong magnetic order, or give one to a crystal that really has none."], "caution": "Some of these results are doubtful; see the notes after them.", "values": {"sites": {"Mg": {"Vzz_1e21_V_per_m2": 2.0, "asymmetry": 0.44, "Vzz_axis": "along c", "isotope": "25Mg", "quadrupole_coupling_size_MHz": 9.61, "highest_NQR_line_MHz": 2.78}, "Ni": {"Vzz_1e21_V_per_m2": -1.79, "asymmetry": 0.52, "isotope": "61Ni", "quadrupole_coupling_size_MHz": 7.02, "highest_NQR_line_MHz": 3.66}, "O1": {"Vzz_1e21_V_per_m2": -12.5, "asymmetry": 0.11, "isotope": "17O", "quadrupole_coupling_size_MHz": 7.73, "highest_NQR_line_MHz": 2.31}, "O2": {"Vzz_1e21_V_per_m2": -10.5, "asymmetry": 0.91, "isotope": "17O", "quadrupole_coupling_size_MHz": 6.47, "highest_NQR_line_MHz": 1.74}, "O3": {"Vzz_1e21_V_per_m2": -4.72, "asymmetry": 0.51, "isotope": "17O", "quadrupole_coupling_size_MHz": 2.92, "highest_NQR_line_MHz": 0.837}}}, "structure": {"cell": {"a": 2.89, "b": 9.405, "c": 9.24}, "sites": [["Mg", "4d", 0.2175, 0.1451, 0.25], ["Ni", "8e", 0.2687, 0.6136, 0.5701], ["O", "4c", 0.1641, 0.25, 0], ["O", "4d", 0.2826, 0.795, 0.25], ["O", "8e", 0.2756, 0.527, 0.1132]], "relaxed_in": "r²SCAN+U (U = 2.4 eV on Ni)", "starting_structure": "a calculated one from the Materials Project"}, "ground_state": {"method": "r²SCAN+U", "program": "our DFT code", "energy_above_hull_meV_per_atom": 73, "magnetic_order": "ferromagnetic", "kind_of_order_is_decided_in_this_method": false}, "notes_on_the_results": {"notes": ["At Ni, O1, O2 and O3, a coarser mesh of k-points may change the gradient by up to a quarter, or by 0.04 × 10²¹ V/m² where it is small.", "Where the asymmetry is near 1, Vzz's sign and axis say little.", "The remaining notes are on the crystal's structure and ground state.", "Another structure of this formula, one from our own calculations in space group Imma, lies 70 meV per atom below the crystal.", "The magnetic order is undecided, since the lowest states are too close to rank with confidence.", "The electrons with a U may settle in several states, and this is the lowest that a search found in this cell.", "The crystal comes out as a metal with its U, which suits insulators: a U favours moments, and an order of charges or orbitals that would open a gap can be missed."]}, "run_times": {"this_property": ["Our DFT code, r²SCAN+U single point with electric field gradients, 2 runs (28 atoms, spin-polarised): 59 s (384 k-points) and 68 s (224 k-points) on 16 vCPUs."]}}